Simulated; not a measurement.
{"formula": "Pb4O(PO4)2", "space_group": "P2_1/c", "property": "Bader charges", "method": {"name": "r²SCAN, with Bader's analysis of the density", "program": "our DFT code", "known_error": "In our tests on over 100 crystals, our DFT code's and VASP's mean charges of an element differed by 0.01 e in the median, and by about 0.3 e at most, in perchlorates, where our DFT code's match a calculation with all the electrons."}, "notes": ["Sites are numbered by element in the order of the structure's list, and are given only where an element's atoms differ by 0.05 e or more.", "A Bader charge is not an oxidation state: in a salt it's usually smaller, and in an alloy it also counts how the atoms share the space.", "Our own script averages the atoms' charges, and gives any maximum of the density on a bond between two like atoms of a non-metal or metalloid to those atoms.", "The values leave out spin–orbit coupling.", "The remaining notes are on the crystal's structure and ground state.", "The gap in r²SCAN is typically 20 to 30% too narrow, by our tests.", "With spin–orbit coupling a gap in r²SCAN is usually too narrow, so it needn't be nearer the real one than the gap without."], "caution": "The crystal's structure or ground state is in some doubt; see the notes after the results.", "values": {"mean_charges_e": {"Pb": 1.44, "P": 3.85, "O": -1.49}, "charges_of_unlike_sites_e": {"Pb1": 1.49, "Pb2": 1.42, "Pb3": 1.41, "Pb4": 1.42, "O1": -1.51, "O2": -1.49, "O3": -1.56, "O4": -1.53, "O5": -1.21, "O6": -1.52, "O7": -1.54, "O8": -1.54, "O9": -1.54}, "mean_basin_volumes_Å3": {"Pb": 24.3, "P": 2.8, "O": 15.3}}, "structure": {"cell": {"a": 9.498, "b": 7.172, "c": 14.604, "beta": 104.48}, "sites": [["Pb", "4e", 0.0355, 0.1998, 0.3516], ["Pb", "4e", 0.2827, 0.5138, 0.6123], ["Pb", "4e", 0.3144, 0.5027, 0.0849], ["Pb", "4e", 0.3263, 0.7281, 0.3315], ["P", "4e", 0.0324, 0.7065, 0.4028], ["P", "4e", 0.3689, 0.2338, 0.8136], ["O", "4e", 0.0279, 0.005, 0.11], ["O", "4e", 0.0669, 0.7254, 0.8089], ["O", "4e", 0.0801, 0.1684, 0.5702], ["O", "4e", 0.1805, 0.7149, 0.4762], ["O", "4e", 0.2322, 0.7111, 0.1735], ["O", "4e", 0.2544, 0.1016, 0.838], ["O", "4e", 0.2932, 0.0779, 0.2811], ["O", "4e", 0.4277, 0.1438, 0.7336], ["O", "4e", 0.5009, 0.7409, 0.0999]], "relaxed_in": "r²SCAN", "starting_structure": "a measured one from the Crystallography Open Database"}, "ground_state": {"method": "r²SCAN", "program": "our DFT code", "energy_above_hull_meV_per_atom": 0, "magnetic_order": "none"}, "notes_on_the_results": {"notes": ["The remaining notes are on the crystal's structure and ground state.", "The ground state's band edges weren't searched for again with spin–orbit coupling, so its gap with that may be too wide."]}, "run_times": {"this_property": ["Our DFT code, r²SCAN single point with Bader charges (60 atoms, 50 k-points): 85 s on 16 vCPUs (AMD EPYC)."]}}